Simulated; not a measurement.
{"formula": "C22H26CdN4O6", "space_group": "C2", "property": "electric field gradients and quadrupole couplings", "method": {"name": "r²SCAN+rVV10", "program": "dft", "known_error": "In our tests on 74 crystals, 83 quadrupole couplings of various elements lay typically 10% from the measured ones, and within 25% four times in five, though small ones can be far off."}, "notes": ["The gradients are for atoms at rest. Vzz is the tensor's principal value of largest size. A coupling is the size of eQVzz/h, for the isotope's tabulated quadrupole moment Q (Stone, IAEA, INDC(NDS)-0833, 2021). A site's number counts its element's sites in the structure's order.", "Our tests had no ²H, and no ¹⁴N in a molecule. Where water or a CH₃, NH₃ or NH₄ group turns, a measured coupling is an average, and can be far smaller.", "The remaining notes are on the crystal's structure and ground state.", "The gap in r²SCAN+rVV10 is typically 20 to 30% too narrow, by our tests."], "caution": "Some of these results are doubtful; see the notes after them.", "values": {"sites": {"N1": {"Vzz_1e21_V_per_m2": -6.77, "asymmetry": 0.43, "Vzz_axis": "at 66° to the line to its nearest atom, an H", "isotope": "14N", "quadrupole_coupling_size_MHz": 3.35, "highest_NQR_line_MHz": 2.87}, "N2": {"Vzz_1e21_V_per_m2": -6.99, "asymmetry": 0.41, "Vzz_axis": "at 83° to the line to its nearest atom, an H", "isotope": "14N", "quadrupole_coupling_size_MHz": 3.45, "highest_NQR_line_MHz": 2.94}, "H1": {"Vzz_1e21_V_per_m2": 2.67, "asymmetry": 0.07, "isotope": "2H", "quadrupole_coupling_size_MHz": 0.185, "highest_NQR_line_MHz": 0.142}, "H2": {"Vzz_1e21_V_per_m2": 3.21, "asymmetry": 0.11, "isotope": "2H", "quadrupole_coupling_size_MHz": 0.222, "highest_NQR_line_MHz": 0.172}, "H3": {"Vzz_1e21_V_per_m2": 2.65, "asymmetry": 0.05, "isotope": "2H", "quadrupole_coupling_size_MHz": 0.183, "highest_NQR_line_MHz": 0.14}, "H4": {"Vzz_1e21_V_per_m2": 3.51, "asymmetry": 0.1, "isotope": "2H", "quadrupole_coupling_size_MHz": 0.243, "highest_NQR_line_MHz": 0.188}, "H5": {"Vzz_1e21_V_per_m2": 2.9, "asymmetry": 0.21, "isotope": "2H", "quadrupole_coupling_size_MHz": 0.2, "highest_NQR_line_MHz": 0.161}, "H6": {"Vzz_1e21_V_per_m2": 2.72, "asymmetry": 0.04, "isotope": "2H", "quadrupole_coupling_size_MHz": 0.188, "highest_NQR_line_MHz": 0.143}, "H7": {"Vzz_1e21_V_per_m2": 2.68, "asymmetry": 0.03, "isotope": "2H", "quadrupole_coupling_size_MHz": 0.185, "highest_NQR_line_MHz": 0.141}, "H8": {"Vzz_1e21_V_per_m2": 2.85, "asymmetry": 0.06, "isotope": "2H", "quadrupole_coupling_size_MHz": 0.197, "highest_NQR_line_MHz": 0.15}, "H9": {"Vzz_1e21_V_per_m2": 2.74, "asymmetry": 0.02, "isotope": "2H", "quadrupole_coupling_size_MHz": 0.19, "highest_NQR_line_MHz": 0.143}, "H10": {"Vzz_1e21_V_per_m2": 2.88, "asymmetry": 0.04, "isotope": "2H", "quadrupole_coupling_size_MHz": 0.199, "highest_NQR_line_MHz": 0.152}, "H11": {"Vzz_1e21_V_per_m2": 2.89, "asymmetry": 0.07, "isotope": "2H", "quadrupole_coupling_size_MHz": 0.199, "highest_NQR_line_MHz": 0.153}, "H12": {"Vzz_1e21_V_per_m2": 2.86, "asymmetry": 0.06, "isotope": "2H", "quadrupole_coupling_size_MHz": 0.198, "highest_NQR_line_MHz": 0.151}, "H13": {"Vzz_1e21_V_per_m2": 2.91, "asymmetry": 0.06, "isotope": "2H", "quadrupole_coupling_size_MHz": 0.201, "highest_NQR_line_MHz": 0.154}, "Cd": {"Vzz_1e21_V_per_m2": 7.7, "asymmetry": 0.41}, "C1": {"Vzz_1e21_V_per_m2": 2.73, "asymmetry": 0.56}, "C2": {"Vzz_1e21_V_per_m2": 3.79, "asymmetry": 0.5}, "C3": {"Vzz_1e21_V_per_m2": 3.9, "asymmetry": 0.34}, "C4": {"Vzz_1e21_V_per_m2": 2.4, "asymmetry": 0.46}, "C5": {"Vzz_1e21_V_per_m2": -0.92, "asymmetry": 0.79}, "C6": {"Vzz_1e21_V_per_m2": 3.12, "asymmetry": 0.05}, "C7": {"Vzz_1e21_V_per_m2": 2.83, "asymmetry": 0.37}, "C8": {"Vzz_1e21_V_per_m2": 2.96, "asymmetry": 0.22}, "C9": {"Vzz_1e21_V_per_m2": 2.63, "asymmetry": 0.29}, "C10": {"Vzz_1e21_V_per_m2": 3.1, "asymmetry": 0.02}, "C11": {"Vzz_1e21_V_per_m2": 2.85, "asymmetry": 0.21}, "O1": {"Vzz_1e21_V_per_m2": -9.73, "asymmetry": 1.0, "isotope": "17O", "quadrupole_coupling_size_MHz": 6.02, "highest_NQR_line_MHz": 1.59}, "O2": {"Vzz_1e21_V_per_m2": -12.2, "asymmetry": 0.45, "isotope": "17O", "quadrupole_coupling_size_MHz": 7.56, "highest_NQR_line_MHz": 2.19}, "O3": {"Vzz_1e21_V_per_m2": -14.1, "asymmetry": 0.31, "isotope": "17O", "quadrupole_coupling_size_MHz": 8.7, "highest_NQR_line_MHz": 2.56}}}, "structure": {"cell": {"a": 27.44, "b": 5.269, "c": 7.535, "beta": 100.31}, "sites": [["N", "4c", 0.0515, 0, 0.9009], ["N", "4c", 0.0911, 0.245, 0.5178], ["H", "4c", -0.0008, 0.1162, 0.6818], ["H", "4c", 0.0518, 0.1585, 0.9793], ["H", "4c", 0.043, 0.8926, 0.6306], ["H", "4c", 0.086, 0.9231, 0.9283], ["H", "4c", 0.0851, 0.0779, 0.4477], ["H", "4c", 0.1257, 0.5955, 0.5324], ["H", "4c", 0.1418, 0.1877, 0.2605], ["H", "4c", 0.1284, 0.4395, 0.9885], ["H", "4c", 0.184, 0.2791, 0.4547], ["H", "4c", 0.157, 0.7757, 0.8064], ["H", "4c", 0.2278, 0.7051, 0.4561], ["H", "4c", 0.2219, 0.0803, -0.0521], ["H", "4c", 0.2576, 0.0402, 0.2705], ["Cd", "2a", 0, 0.7155, 0], ["C", "4c", 0.0382, 0.062, 0.7086], ["C", "4c", 0.0669, 0.2862, 0.6557], ["C", "4c", 0.0729, 0.5742, 0.2876], ["C", "4c", 0.1126, 0.4516, 0.431], ["C", "4c", 0.1555, 0.3499, 0.3456], ["C", "4c", 0.1568, 0.5697, 0.0515], ["C", "4c", 0.176, 0.5474, 0.2353], ["C", "4c", 0.1729, 0.7611, 0.9487], ["C", "4c", 0.2125, 0.7191, 0.3131], ["C", "4c", 0.209, 0.9318, 0.0274], ["C", "4c", 0.229, 0.9086, 0.2098], ["O", "4c", 0.0484, 0.4272, 0.1708], ["O", "4c", 0.0664, 0.8088, 0.2896], ["O", "4c", 0.0673, 0.491, 0.7357]], "relaxed_in": "r²SCAN+rVV10", "starting_structure": "a measured one from the Crystallography Open Database"}, "ground_state": {"method": "r²SCAN+rVV10", "program": "dft", "energy_above_hull_meV_per_atom": 134, "magnetic_order": "none"}, "notes_on_the_results": {"notes": ["By Löwdin's projections, N1's p orbital along the axis of Vzz holds 1.71 electrons, and the two across it 1.27 each on average; N2's p orbital along the axis of Vzz holds 1.60 electrons, and the two across it 1.24 each on average. These counts move charge from anions to cations, so they compare only between sites with like neighbours, and to about 0.03 electron. In our tests such counts followed large changes of a gradient, but not always those of about 10%.", "Where the asymmetry is near 1, Vzz's sign and axis say little.", "The remaining notes are on the crystal's structure and ground state.", "The crystal's relaxation moved far from the starting structure.", "Its volume ends 7% smaller than in the measured structure from which it began. The calculation leaves out thermal and zero-point expansion."]}, "run_times": {"this_property": ["r²SCAN+rVV10 single point with electric field gradients (59 atoms, 80 k-points): 42 s on 16 vCPUs (AMD EPYC).", "r²SCAN+rVV10 single point (59 atoms, 80 k-points): 49 s on 16 vCPUs (AMD EPYC).", "Together these used 24 vCPU-minutes."]}}